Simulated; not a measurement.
{"formula": "Pa2H4Te3", "space_group": "C2/m", "property": "band gap", "method": {"name": "HSE06, without phonons or spin–orbit coupling, but for the values that name the coupling", "program": "dft", "known_error": "In our three tests on gaps that end in an empty f level, HSE06 without spin–orbit coupling lay 0 to 1.1 eV above the measured optical gap."}, "notes": ["HSE06's band edges were sought on its k-mesh, at points where the ground state's bands lie at or near their edges, and where its own levels pointed to a narrower gap. So a place that symmetry doesn't fix is usually taken from those bands, and is only rough.", "The change that spin–orbit coupling makes to the gap is from HSE06 made self-consistent with it.", "Coordinates of k are in the reciprocal axes of the conventional cell.", "The remaining notes are on the crystal's structure and ground state.", "Few compounds of Pa have been made, so a missing competing phase is likelier than usual."], "values": {"band_gap_eV": 1.05, "gap_type": "indirect", "valence_top_at": "zone-boundary point k = (1, 0, −0.5)", "conduction_bottom_at": "zone-boundary point k = (0, 0, 0.5)", "least_direct_gap_eV": 1.22, "least_direct_gap_at": "near k = (0.53, 0.03, −0.38)", "band_gap_with_spin_orbit_eV": 0.83, "least_direct_gap_with_spin_orbit_eV": 0.97}, "structure": {"cell": {"a": 9.971, "b": 3.854, "c": 8.027, "beta": 98.65}, "sites": [["Pa", "4i", 0.3109, 0, 0.2111], ["H", "4i", 0.1182, 0, 0.6986], ["H", "4i", 0.2657, 0, 0.9289], ["Te", "2a", 0, 0, 0], ["Te", "4i", 0.3789, 0, 0.6216]], "relaxed_in": "r²SCAN", "starting_structure": "a calculated one from the Alexandria database"}, "ground_state": {"method": "r²SCAN", "program": "dft", "energy_above_hull_meV_per_atom": 78, "band_gap_eV": 0.67, "band_gap_with_spin_orbit_eV": 0.47, "magnetic_order": "none"}, "notes_on_the_results": {"notes": ["The coupling changes the ground state's gap by at most a third, and on average narrows its direct gaps by under a third of the least one, so the bands are taken not to be inverted by it."]}, "run_times": {"this_property": ["HSE06 single point with band energies (9 atoms, 98 k-points, bands at 10 k-points): 2.5 min on 16 vCPUs (Intel Xeon).", "HSE06 single point (9 atoms, 98 k-points): 64 s on 16 vCPUs (Intel Xeon).", "HSE06+SOC single point with band energies (9 atoms, 98 k-points, bands at 3 k-points): 21 min on 16 vCPUs (Intel Xeon).", "Together these used 6.4 vCPU-hours."]}}